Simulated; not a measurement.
{"formula": "C3H4FeO5", "space_group": "Pc", "property": "band gap", "method": {"name": "HSE06, without phonons or spin–orbit coupling", "program": "dft", "known_error": "In our tests on 44 magnetic insulators of 3d metals, HSE06 missed the measured gap, mostly an edge of absorption, by 0.7 eV on average, and was usually too wide."}, "notes": ["HSE06's band edges were sought on its k-mesh, at points where the ground state's bands lie at or near their edges, and where its own levels pointed to a narrower gap. So a place that symmetry doesn't fix is usually taken from those bands, and is only rough.", "Excitations within a partly filled d shell can absorb light far below this gap.", "Coordinates of k are in the reciprocal axes of the conventional cell.", "The remaining notes are on the crystal's structure and ground state.", "r²SCAN+U+rVV10 can choose the wrong magnetic order, or give one to a crystal that really has none."], "caution": "The crystal's structure or ground state is in some doubt; see the notes after the results.", "values": {"band_gap_eV": 2.93, "gap_type": "direct", "valence_top_at": "near k = (0, 0.2, 0)", "conduction_bottom_at": "near k = (0, 0.2, 0)", "least_direct_gap_eV": 2.93, "sizes_of_the_largest_moments_within_atomic_spheres_μB": {"Fe": 3.5}}, "structure": {"cell": {"a": 9.255, "b": 6.056, "c": 9.282, "beta": 98.91}, "sites": [["Fe", "2a", 0, 0.2462, 0], ["Fe", "2a", 0.2787, 0.255, 0.5441], ["H", "2a", 0.3795, 0.1034, 0.2084], ["H", "2a", 0.5874, 0.2163, 0.1384], ["H", "2a", 0.5636, -0.0119, 0.4986], ["H", "2a", 0.6116, 0.0703, 0.6832], ["H", "2a", 0.7034, 0.4501, 0.8776], ["H", "2a", 0.6483, 0.4284, 0.5352], ["H", "2a", 0.7327, 0.2623, 0.4141], ["H", "2a", 0.8855, 0.3983, 0.6329], ["C", "2a", 0.0531, 0.1056, 0.2996], ["C", "2a", 0.2269, 0.3943, 0.8279], ["C", "2a", 0.3605, 0.4718, 0.2956], ["C", "2a", 0.5496, 0.0492, 0.1102], ["C", "2a", 0.7302, 0.4262, 0.4626], ["C", "2a", 0.922, 0.0324, 0.725], ["O", "2a", 0.1025, 0.0686, 0.4328], ["O", "2a", 0.1025, 0.2429, 0.2203], ["O", "2a", 0.1765, 0.2589, 0.7326], ["O", "2a", 0.177, 0.4323, 0.9456], ["O", "2a", 0.3958, 0.0332, 0.1181], ["O", "2a", 0.4163, 0.4636, 0.6888], ["O", "2a", 0.4003, 0.3052, 0.373], ["O", "2a", 0.8699, 0.0251, 0.0985], ["O", "2a", 0.8794, 0.1956, 0.7917], ["O", "2a", 0.8718, 0.4808, 0.5418]], "relaxed_in": "r²SCAN+U+rVV10 (U = 2.5 eV on Fe)", "starting_structure": "a measured one from the Crystallography Open Database"}, "ground_state": {"method": "r²SCAN+U+rVV10", "program": "dft", "energy_above_hull_meV_per_atom": 160, "band_gap_eV": 2.22, "magnetic_order": "antiferromagnetic"}, "notes_on_the_results": {"notes": ["The valence bands are as high at Γ, to within 0.01 eV.", "The remaining notes are on the crystal's structure and ground state.", "The crystal's relaxation moved far from the starting structure.", "Its volume ends 5% smaller than in the measured structure from which it began. The calculation leaves out thermal and zero-point expansion."]}, "run_times": {"this_property": ["HSE06 single point with band energies (52 atoms, 18 k-points, bands at 8 k-points, spin-polarised): 6.1 min on 16 vCPUs (AMD EPYC)."]}}